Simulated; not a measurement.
{"material": "amorphous Mg₃₀Sn₂₈In₂₃Si₁₉ oxide", "family": "amorphous oxide semiconductors", "design": {"base": "Sn", "second": "Si", "second_percent": 19, "third": "Mg", "third_percent": 30, "fourth": "In", "fourth_percent": 23}, "nominal_atomic_percent": {"In": 8.9, "Mg": 11.61, "O": 61.32, "Si": 7.35, "Sn": 10.83}, "method": "One cell of this glass, which learned potentials quenched from the melt and DFT then relaxed. One cell's values scatter about the glass's. Springs kept the hot anions from pairing. So fast a quench leaves more disorder than a real glass has, and the composition may really crystallise or unmix. VASP then calculated the cells in r²SCAN+rVV10 at one k-point, without spin. A cell counts as relaxed if no force is over 0.15 eV/Å. A learned potential proposes how the ions follow a strain or a field, and directions in which it slides are pinned. That can leave one cell's modulus a fifth too high. The moduli are Voigt's averages, an upper bound. Neighbours are counted within 1.32 times the cation's usual distance to its three nearest anions, and their means are over the cations. The mean bond length averages each kind of bond's median. The formation energy is from the elements' crystals and molecules, whose runs had their own cutoff and k-meshes, with no correction. The electrons' responses are plain r²SCAN's. The spectrum is of independent electrons on a finer mesh, with the empty bands raised by HSE06's shift. Tauc's line is fitted where α is 30,000 to 200,000 per cm, and no gap is given where it ends well below the cells' lowest transitions. The index is at 633 nm, from ε∞ in a finite field, with that spectrum's dispersion.", "check_against_measurements": {"summary": "Against measurements on dense films and bulk glasses of oxides and oxynitrides, this method's mean error, and its root-mean-square error in a change, were: density 1% low and 5% (45 cases); Young's modulus 18% low and 21% (29 cases); index 1% high and 3% (34 cases); dielectric constant κ 3% low and 37% (76 cases); Tauc gap 13% low and 23% (31 cases, and 1 with no value). Over amorphous materials of all sorts, they were 1% high and 2% for 50 bond lengths, and 1% high and 13% for 53 coordination numbers. No formation energy or thermal conductivity was compared.", "properties": {"density": {"bar": "met", "least_change_taken_as_resolved": "12%"}, "Young's modulus": {"bar": "missed, with an error in a change of 21% (23% among films), against a bar of 11% and 64% for predicting no change", "least_change_taken_as_resolved": "26%"}, "refractive index": {"bar": "missed, with an error in a change of 4.1% among films, against a bar of 3.5% and 19% for predicting no change", "least_change_taken_as_resolved": "7%"}, "dielectric constant κ": {"bar": "missed, with an error in a change of 37% (45% among films), against a bar of 15% and 90% for predicting no change", "least_change_taken_as_resolved": "57%"}, "mean bond length": {"bar": "missed, with an error in a change of 2.7% among films, against a bar of 2% and 22% for predicting no change", "least_change_taken_as_resolved": "4%"}, "mean coordination number": {"bar": "missed, with an error in a change of 13% (15% among films), against a bar of 10% and 69% for predicting no change", "least_change_taken_as_resolved": "17%"}}}, "atoms_in_the_cell": {"In": 10, "Mg": 12, "O": 63, "Si": 7, "Sn": 11}, "density_g_per_cm3": 5.186, "youngs_modulus_gpa": 106.605, "mean_coordination": 5.175, "mean_bond_length_angstrom": 2.018, "formation_energy_ev_per_atom": -2.307, "bulk_modulus_gpa": 80.678, "shear_modulus_gpa": 41.65, "failures": [], "structure_from_the_learned_potential": {"cubic_cell_side_angstrom": 10.838, "positions_angstrom": {"In": [[2.627, 1.308, 1.909], [2.942, 7.185, 10.185], [4.488, 10.563, 4.703], [6.464, 5.122, 2.594], [7.24, 8.982, 7.555], [0.28, 3.559, 0.476], [3.949, 1.428, 7.382], [8.654, 6.314, 9.757], [5.019, 10.511, 10.251], [3.918, 3.487, 4.624]], "Mg": [[3.485, 9.426, 2.024], [7.059, 10.679, 2.123], [3.595, 4.797, 8.168], [5.406, 2.166, 1.848], [1.403, 0.911, 4.647], [8.782, 10.832, 4.822], [1.577, 7.21, 6.951], [5.982, 7.736, 0.755], [1.473, 10.039, 9.361], [9.974, 2.42, 2.979], [3.511, 4.487, 1.329], [10.034, 1.204, 8.701]], "O": [[4.824, 6.645, 7.833], [6.104, 1.868, 6.174], [4.197, 8.488, 0.352], [9.031, 7.493, 0.565], [4.552, 0.452, 1.26], [0.642, 3.691, 2.478], [6.623, 6.112, 10.444], [8.721, 1.834, 7.368], [2.911, 0.627, 9.378], [0.106, 2.767, 4.874], [1.681, 5.679, 8.374], [3.985, 5.358, 10.26], [10.75, 8.284, 6.637], [3.14, 7.594, 5.794], [5.565, 1.287, 8.773], [0.607, 5.985, 5.775], [4.824, 8.696, 3.517], [2.429, 7.846, 2.9], [6.736, 9.548, 0.462], [7.422, 9.932, 3.865], [8.392, 8.343, 9.09], [10.664, 9.779, 10.422], [7.096, 1.571, 1.192], [3.08, 1.827, 5.493], [4.489, 4.373, 6.409], [7.007, 7.299, 2.424], [3.615, 10.341, 6.602], [8.552, 0.639, 9.959], [10.724, 10.638, 5.228], [2.834, 10.75, 3.513], [5.808, 1.096, 3.685], [7.909, 3.092, 9.859], [0.283, 10.641, 7.856], [0.634, 2.019, 9.746], [6.124, 3.577, 4.042], [8.792, 7.573, 4.335], [8.468, 4.98, 2.201], [0.162, 6.219, 2.972], [5.68, 4.18, 8.796], [9.515, 2.368, 1.029], [9.333, 4.873, 4.96], [5.473, 9.278, 8.645], [9.81, 6.09, 7.979], [0.545, 1.011, 2.713], [3.733, 2.942, 2.61], [2.484, 2.885, 0.278], [2.897, 2.983, 8.446], [9.024, 10.352, 1.692], [2.481, 8.39, 8.534], [5.591, 3.956, 0.803], [10.76, 3.68, 7.588], [5.846, 9.011, 5.958], [8.758, 9.979, 6.603], [0.053, 8.393, 2.119], [4.529, 5.914, 2.353], [8.292, 1.978, 4.498], [10.456, 4.959, 9.992], [1.677, 6.422, 0.816], [2.038, 10.324, 0.867], [5.763, 6.353, 4.751], [7.604, 6.98, 6.693], [7.543, 4.149, 6.914], [2.646, 5.111, 4.154]], "Si": [[5.582, 4.855, 10.272], [10.41, 9.875, 6.636], [2.256, 2.118, 9.647], [1.17, 7.216, 2.135], [8.231, 1.932, 0.126], [6.635, 2.135, 4.65], [0.176, 5.028, 8.423]], "Sn": [[0.168, 10.287, 1.527], [9.54, 6.677, 6.007], [9.074, 6.861, 2.443], [8.68, 9.499, 10.687], [6.721, 8.166, 4.274], [9.378, 3.258, 6.146], [6.08, 5.565, 6.65], [3.791, 6.869, 4.015], [6.94, 2.578, 8.126], [4.195, 8.527, 7.271], [0.646, 4.693, 4.246]]}}, "structure_relaxed_by_dft": {"cubic_cell_side_angstrom": 10.815, "positions_angstrom": {"In": [[2.612, 1.309, 1.916], [2.918, 7.162, 10.146], [4.515, 10.523, 4.68], [6.46, 5.096, 2.574], [7.224, 8.96, 7.541], [0.284, 3.549, 0.482], [3.954, 1.447, 7.347], [8.625, 6.286, 9.74], [4.988, 10.487, 10.223], [3.911, 3.485, 4.611]], "Mg": [[3.473, 9.414, 2.008], [7.011, 10.662, 2.124], [3.587, 4.79, 8.15], [5.381, 2.158, 1.824], [1.413, 0.905, 4.651], [8.766, 10.801, 4.801], [1.579, 7.206, 6.933], [5.931, 7.714, 0.78], [1.473, 10.014, 9.347], [9.955, 2.421, 2.981], [3.505, 4.472, 1.322], [10.016, 1.174, 8.701]], "O": [[4.8, 6.629, 7.807], [6.088, 1.848, 6.16], [4.165, 8.471, 0.337], [9.039, 7.468, 0.558], [4.537, 0.438, 1.267], [0.662, 3.678, 2.478], [6.599, 6.106, 10.44], [8.713, 1.821, 7.367], [2.918, 0.617, 9.357], [0.106, 2.757, 4.865], [1.687, 5.681, 8.368], [3.967, 5.342, 10.24], [10.726, 8.263, 6.619], [3.134, 7.59, 5.766], [5.551, 1.298, 8.768], [0.62, 5.963, 5.773], [4.828, 8.669, 3.48], [2.427, 7.835, 2.883], [6.701, 9.518, 0.47], [7.385, 9.913, 3.868], [8.363, 8.311, 9.075], [10.617, 9.784, 10.39], [7.073, 1.573, 1.192], [3.039, 1.853, 5.49], [4.482, 4.342, 6.402], [7.005, 7.273, 2.417], [3.616, 10.337, 6.572], [8.512, 0.642, 9.937], [10.702, 10.614, 5.207], [2.84, 10.728, 3.514], [5.797, 1.11, 3.657], [7.903, 3.113, 9.848], [0.298, 10.618, 7.835], [0.636, 1.999, 9.741], [6.128, 3.59, 4.058], [8.78, 7.561, 4.327], [8.471, 4.958, 2.188], [0.163, 6.206, 2.975], [5.678, 4.179, 8.77], [9.502, 2.354, 1.036], [9.311, 4.863, 4.951], [5.458, 9.266, 8.618], [9.787, 6.069, 7.961], [0.544, 1.014, 2.711], [3.733, 2.943, 2.605], [2.502, 2.871, 0.282], [2.893, 2.981, 8.431], [8.983, 10.327, 1.706], [2.467, 8.382, 8.5], [5.575, 3.933, 0.797], [10.759, 3.669, 7.563], [5.832, 8.982, 5.939], [8.74, 9.963, 6.593], [0.042, 8.395, 2.147], [4.531, 5.91, 2.321], [8.28, 1.968, 4.493], [10.438, 4.942, 9.973], [1.635, 6.429, 0.796], [2.021, 10.302, 0.855], [5.746, 6.329, 4.74], [7.584, 6.959, 6.678], [7.533, 4.131, 6.895], [2.651, 5.113, 4.132]], "Si": [[5.565, 4.844, 10.25], [10.393, 9.854, 6.617], [2.261, 2.106, 9.63], [1.156, 7.214, 2.131], [8.211, 1.937, 0.132], [6.624, 2.135, 4.638], [0.183, 5.017, 8.407]], "Sn": [[0.149, 10.278, 1.52], [9.524, 6.66, 5.995], [9.061, 6.846, 2.435], [8.64, 9.469, 10.672], [6.716, 8.131, 4.27], [9.366, 3.245, 6.14], [6.066, 5.544, 6.638], [3.79, 6.859, 3.993], [6.937, 2.573, 8.12], [4.181, 8.519, 7.248], [0.658, 4.68, 4.241]]}}, "run_times": ["melt and quench on the learned potential PET-MAD-S 1.6 (with VASP's single points, to correct its pressure), 6 runs (96 to 103 atoms): 1,686 to 4,146 s each on 16 vCPUs (AMD EPYC, Intel Xeon).", "r²SCAN+rVV10 relaxation in VASP, 6 runs (96 to 103 atoms): 402 to 1,600 s each on 16 vCPUs (AMD EPYC, Intel Xeon).", "r²SCAN response to a field in VASP, 4 runs (96 to 103 atoms): 1,340 to 2,166 s each on 16 vCPUs (AMD EPYC, Intel Xeon).", "r²SCAN+rVV10 force constants in VASP, 4 runs (96 to 103 atoms): 607 to 892 s each on 16 vCPUs (AMD EPYC, Intel Xeon).", "r²SCAN+rVV10 elastic constants in VASP, 6 runs (96 to 103 atoms): 1,086 to 2,248 s each on 16 vCPUs (AMD EPYC).", "HSE06 levels in VASP, 4 runs (96 to 103 atoms): 182 to 361 s each on 16 vCPUs (AMD EPYC).", "r²SCAN optical spectrum in VASP, 4 runs (96 to 103 atoms): 1,132 to 2,009 s each on 16 vCPUs (AMD EPYC)."]}